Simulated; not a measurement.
{"formula": "CaPdAuSi2", "space_group": "I-4m2", "property": "Bader charges", "method": {"name": "r²SCAN, with Bader's analysis of the density", "program": "our DFT code", "known_error": "In our tests on over 100 crystals, our DFT code's and VASP's mean charges of an element differed by 0.01 e in the median, and by about 0.3 e at most, in perchlorates, where our DFT code's match a calculation with all the electrons."}, "notes": ["A Bader charge is not an oxidation state: in a salt it's usually smaller, and in an alloy it also counts how the atoms share the space.", "Our own script averages the atoms' charges, and gives any maximum of the density on a bond between two like atoms of a non-metal or metalloid to those atoms.", "Electrons between the atoms, as in an electride, count as an atom's unless the density has a maximum there.", "The values leave out spin–orbit coupling."], "structure": {"cell": {"a": 4.269, "c": 9.912}, "sites": [["Ca", "2a", 0, 0, 0], ["Pd", "2c", 0, 0.5, 0.25], ["Au", "2d", 0, 0.5, 0.75], ["Si", "4e", 0, 0, 0.3819]], "relaxed_in": "r²SCAN", "starting_structure": "a calculated one from the Open Quantum Materials Database"}, "values": {"mean_charges_e": {"Ca": 1.43, "Pd": -0.69, "Au": -1.04, "Si": 0.15}, "mean_basin_volumes_Å3": {"Ca": 13.3, "Pd": 20.1, "Au": 23.3, "Si": 16.7}}, "ground_state": {"method": "r²SCAN", "program": "our DFT code", "energy_above_hull_meV_per_atom": 0, "magnetic_order": "none"}, "run_times": {"this_property": ["Our DFT code, r²SCAN single point with Bader charges (5 atoms, 972 k-points): 15 s on 4 vCPUs (AMD EPYC)."]}}